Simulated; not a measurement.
{"formula": "Tl4PbTe3", "space_group": "I4/mcm", "property": "relaxed structure and ground state", "method": {"name": "PBEsol", "program": "VASP 6.6.1", "in_general": "The crystal is relaxed with density functional theory in VASP, a plane-wave PAW code, using PBEsol, a GGA functional, with spin. DFT starts from a learned potential's guess (PET-MAD or PET-OMat) where that lies near the starting structure, and from the starting structure too where the guess goes far. A few collinear magnetic orders are tried wherever a moment survives, and the relaxation keeps the starting symmetry unless such an order lowers it. All this is at 0 K, for perfectly ordered crystals, without zero-point energy, spin–orbit coupling, a Hubbard U or long-range dispersion forces. VASP gives the energies, forces and stresses, and our own optimiser moves the atoms and the cell, with the stress corrected for the finite cutoff."}, "values": {"volume_Å3_per_atom": 31.23, "density_g_per_cm3": 9.35, "formation_energy_eV_per_atom": -0.289, "band_gap_eV": 0.0, "magnetic_order": "none"}, "structure": {"cell": {"a": 8.754, "c": 13.043}, "sites": [["Tl", "16l", 0.1463, 0.6463, 0.1603], ["Pb", "4c", 0, 0, 0], ["Te", "4a", 0, 0, 0.25], ["Te", "8h", 0.3382, 0.8382, 0]], "relaxed_in": "PBEsol", "starting_structure": "a measured one from the Crystallography Open Database", "before_relaxation": {"space_group": "I4/mcm", "cell": {"a": 8.849, "c": 13.059}, "sites": [["Tl", "16l", 0.1476, 0.6476, 0.162], ["Pb", "4c", 0, 0, 0], ["Te", "4a", 0, 0, 0.25], ["Te", "8h", 0.336, 0.836, 0]]}}, "measured": ["Measured at an unlisted temperature: a = 8.849 Å and c = 13.059 Å (Inorganic Materials (USSR) 24, 1265, 1988; COD 1539243). The relaxed volume is 2.3% smaller. In the measured cell, the relaxed fractional coordinates put every atom within 0.03 Å of its measured place."], "notes_on_the_results": {"notes": ["Relaxed Tl₄PbTe₃: space group I4/mcm, 16 atoms in the primitive cell, 31.23 Å³ per atom, 9.35 g/cm³", "Neighbours: Tl has 5 Te (1 at 3.16, 2 at 3.41 and 2 at 3.55 Å) and 4 Tl (2 at 3.47, 1 at 3.48 and 1 at 3.62 Å). Pb has 6 Te (2 at 3.26 and 4 at 3.28 Å) [PbTe₆ octahedron]. Te1 has 2 Pb at 3.26 Å and 8 Tl at 3.55 Å. Te2 has 6 Tl (2 at 3.16 and 4 at 3.41 Å) and 2 Pb at 3.28 Å. The shortest Tl–Pb distance is 3.95 Å.", "Formation energy: −0.289 eV per atom, from hcp Tl (space group P6_3/mmc), fcc Pb (space group Fm-3m) and trigonal Te (space group P3_121).", "Magnetism: no moments survive from a start with parallel spins.", "Band gap (PBEsol): none, or under 0.05 eV, as the valence and conduction bands touch or nearly do. The density of states at the Fermi level, averaged over about 0.1 eV, is under 0.02 per eV per atom."]}, "run_times": {"this_calculation": ["VASP, PBEsol single point, 2 runs (16 atoms): 51 s (2×2×2 k-mesh, spin-polarised, light settings) and 1.8 min (75 k-points) on 32 vCPUs.", "The learned potential PET-OMat, finite-difference Hessian to precondition DFT's relaxation (16 atoms): 7 s on 4 vCPUs (Intel Xeon).", "VASP, PBEsol relaxation (16 atoms, 75 k-points, 5 steps): 6.5 min on 32 vCPUs (AMD EPYC).", "VASP, PBEsol single point with band energies (16 atoms, 75 k-points, bands at 183 k-points): 12 min on 32 vCPUs (Intel Xeon).", "Together these used 11 vCPU-hours."]}}